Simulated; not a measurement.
{"formula": "Na2YIrO6", "space_group": "P2_1/c", "property": "magnetic ground state among collinear orders", "method": {"name": "r²SCAN", "program": "The DFT code, and the DFT code for spin–orbit coupling, in r²SCAN's locally collinear form", "known_error": "On oxides and halides that come out as metals without a U in our tests, it told rightly whether a magnet has a net moment or is an antiferromagnet in 25 of 44, and gave moments to 32 of 38 that have no magnetic order. Its competing phases and elements may have used any of our builds. Put on one zero, their energies agreed within 0.13 meV per atom in nine of ten, but about one magnetic run in fifty ended in another state."}, "notes": ["The moments are spins alone, and a site's is that within a sphere whose radius is about 0.4 of its atom's shortest bond. That holds only a third to three quarters of a 4d or 5d ion's spin.", "A label such as O1 counts that element's sites, in the structure's order.", "The values with spin–orbit coupling rest on a further run, with no atom moved and the spins started along c. All the others leave it out.", "Without a U, r²SCAN can turn an insulating oxide or halide with moments into a metal.", "The magnetic orders were compared without spin–orbit coupling, which is strong on Ir, and can change which is lowest.", "r²SCAN can give a metal moments that are too large, or that the real one lacks, and can choose the wrong order."], "caution": "Some of these results are doubtful; see the notes after them.", "structure": {"cell": {"a": 5.556, "b": 5.684, "c": 9.669, "beta": 124.7}, "sites": [["Na", "4e", 0.2605, 0.043, 0.7498], ["Y", "2a", 0, 0, 0], ["Ir", "2d", 0.5, 0, 0.5], ["O", "4e", 0.1801, 0.0276, 0.272], ["O", "4e", 0.2702, 0.6844, 0.0453], ["O", "4e", 0.3725, 0.2253, 0.0504]], "relaxed_in": "r²SCAN", "starting_structure": "a calculated one from the Alexandria database"}, "values": {"magnetic_order": "antiferromagnetic", "kind_of_order_is_decided_in_this_method": true, "net_moment_μB_per_formula_unit": 0.0, "site_moments_μB": {"Ir": [0.68, -0.68], "O1": [0.07, -0.07], "O2": [0.12, -0.12], "O3": [0.09, -0.09]}, "with_spin_orbit": {"sizes_of_spin_moments_μB": {"Ir": 0.6}}, "without_it_on_the_same_k_points": {"sizes_of_spin_moments_μB": {"Ir": 0.69}}, "list_of_orders": [{"order": "spins opposed in all of the Ir–Ir pairs at 5.56 Å, none at 5.60 Å, all at 5.64 Å and none at 5.69 Å", "energy_meV_per_magnetic_atom": -35}, {"order": "the ground state's order (spins opposed in all of the Ir–Ir pairs at 5.56 Å, all at 5.60 Å, none at 5.64 Å and none at 5.69 Å)", "energy_meV_per_magnetic_atom": -33}, {"order": "spins opposed in all of the Ir–Ir pairs at 5.56 Å, half at 5.60 Å, half at 5.64 Å and none at 5.69 Å", "energy_meV_per_magnetic_atom": -16.3}, {"order": "spins opposed in none of the Ir–Ir pairs at 5.56 Å, half at 5.60 Å, half at 5.64 Å and all at 5.69 Å", "energy_meV_per_magnetic_atom": -15.5}, {"order": "parallel spins", "energy_meV_per_magnetic_atom": 0}]}, "ground_state": {"method": "r²SCAN", "program": "The DFT code, and the DFT code for spin–orbit coupling, in r²SCAN's locally collinear form", "energy_above_hull_meV_per_atom": 48}, "notes_on_the_results": {"notes": ["By their coarse meshes of k-points, the list's energies can be several meV off.", "Spins are opposed in all of the Ir–Ir pairs at 5.56 Å and in all at 5.61 Å. The spins form alternating (1 0 −2) layers, 4.5 Å apart.", "This is the lowest state found from nine collinear starts. The list's distances and energies, per Ir, are from rougher runs with fewer k-points, on the structure relaxed from parallel spins. With the two compared states relaxed and with the full k-points, this state lies 32 meV per Ir below parallel spins. The order that is lowest in the list has no final run to set against this one, so the pattern of the opposed spins is in doubt. The list leaves out further states, from −2.7 up.", "The spins' common axis was held where it started, and another may be lower in energy.", "With spin–orbit coupling, Ir's spin density can point many ways within each atom, and r²SCAN has no unique form for that. The run with it takes the locally collinear form, which follows the spin's direction at each point. The gap and Ir's spin can depend strongly on that choice, and on the code. The projected form, which is the DFT code's default and takes only the spin along one axis, tends to give narrower gaps, and the multicollinear form wider ones. None is known to be the most accurate.", "The integral of the spin density's size, whatever its direction, is 1.59 μB per formula unit with the coupling and 1.77 without it."]}}